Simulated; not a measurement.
{"formula": "RuZnSi4", "space_group": "I4/mcm", "property": "Mössbauer parameters", "of": {"nucleus": "99Ru"}, "method": {"name": "r²SCAN", "program": "dft", "known_error": "In our tests its isomer shifts missed 11 measured ones by 0.06 mm/s on average, of a range of 1.9."}, "notes": ["The parameters are for atoms at rest. Velocities are for the γ ray of 89.4 keV. The coupling is eQVzz, for the excited level's tabulated quadrupole moment Q of +231 mb (Stone, IAEA, INDC(NDS)-0833, 2021).", "The isomer shift is against Ru metal, from the density at the nucleus by a straight line that is fitted to the measured shifts of 11 sites. Four of those are complex ions, which we calculated in salts of our own choice. We haven't compared this nucleus's calculated couplings with measured ones."], "values": {"sites": {"Ru": {"isomer_shift_mm_per_s": -0.26, "quadrupole_coupling_mm_per_s": 0.08, "Vzz_1e21_V_per_m2": 1.08, "asymmetry": 0, "Vzz_axis": "along c (towards a neighbouring Zn)"}}}, "structure": {"cell": {"a": 5.959, "c": 9.765}, "sites": [["Ru", "4a", 0, 0, 0.25], ["Zn", "4c", 0, 0, 0], ["Si", "16l", 0.1429, 0.6429, 0.139]], "relaxed_in": "r²SCAN", "starting_structure": "a calculated one from the Alexandria database"}, "ground_state": {"method": "r²SCAN", "program": "dft", "energy_above_hull_meV_per_atom": 135, "magnetic_order": "none"}, "notes_on_the_results": {"notes": ["By Löwdin's projections, Ru's d orbitals hold 7.60 electrons, and dxy + dx²−y² − (dxz + dyz)/2 − dz² is −0.15, with z along the axis of Vzz. These counts move charge from anions to cations, so they compare only between sites with like neighbours, and to about 0.03 electron. A positive imbalance makes Vzz more positive, but uneven p orbitals, which aren't counted, often outweigh it."]}, "run_times": {"this_property": ["r²SCAN single point with electric field gradients (12 atoms, 1,152 k-points): 7 s on 16 vCPUs (Intel Xeon).", "r²SCAN single point with electric field gradients (12 atoms, 600 k-points): 21 s on 4 vCPUs (Intel Xeon).", "r²SCAN single point (12 atoms, 600 k-points): 29 s on 4 vCPUs (Intel Xeon).", "Together these used 5.2 vCPU-minutes."]}}